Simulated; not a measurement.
{"formula": "Na2MnScTe4", "space_group": "P2/m", "property": "plasma frequency and Fermi velocity", "method": {"name": "r²SCAN+rVV10", "program": "The DFT code and BoltzTraP2 26.3.1", "known_error": "In our tests on 28 metals, its plasma frequencies missed the measured ones by 13% in the median and were mostly too high, most of all in the magnets Fe and FeSn, at 1.7 and 2.6 times the measured."}, "notes": ["BoltzTraP2 interpolated the bands from 1899 irreducible k-points. The sums over the Fermi surface are at 300 K, without spin–orbit coupling. The plasma frequency is Drude's, unscreened. All electrons are taken to have one mean free path λ, which isn't calculated. Correlations that make electrons heavier are left out.", "These are the figures of the magnetic order that is given, and can change much with that order.", "The remaining notes are on the crystal's structure and ground state.", "r²SCAN+rVV10 can give a metal moments that are too large, or that the real one lacks, and can choose the wrong order."], "values": {"plasma_frequency_eV": 1.86, "rms_fermi_velocity_1e5_m_per_s": 3.67, "resistivity_times_mean_free_path_1e-16_ohm_m2": 56.7, "lowest_plasma_frequency_eV": 0.93, "highest_plasma_frequency_eV": 2.21, "resistivity_times_mean_free_path_along_best_axis_1e-16_ohm_m2": 40.2, "resistivity_times_mean_free_path_along_worst_axis_1e-16_ohm_m2": 168, "spin_polarisation_of_current_percent": 93}, "structure": {"cell": {"a": 7.147, "b": 4.147, "c": 7.815, "beta": 107.55}, "sites": [["Na", "1a", 0, 0, 0], ["Na", "1e", 0.5, 0.5, 0], ["Mn", "1f", 0, 0.5, 0.5], ["Sc", "1g", 0.5, 0, 0.5], ["Te", "2m", 0.2334, 0, 0.7157], ["Te", "2n", 0.2531, 0.5, 0.2814]], "relaxed_in": "r²SCAN+rVV10", "starting_structure": "a calculated one from the Alexandria database"}, "ground_state": {"method": "r²SCAN+rVV10", "program": "dft", "energy_above_hull_meV_per_atom": 30, "magnetic_order": "ferromagnetic"}, "notes_on_the_results": {"notes": ["The plasma frequency is 2.21 eV at 4° from a, 2.15 along b and 0.93 at 4° from the normal to the ab plane, with a root mean square of 1.86.", "The resistivity times λ is 40.2 × 10⁻¹⁶ Ω m² at 7° from a, 45.4 along b and 168 at 7° from the normal to the ab plane, with a harmonic mean of 56.7.", "The mean plasma frequency is 1.82 eV for the majority spin and 0.34 eV for the minority spin, which add in squares. In these sums the two spins have 0.25 and 0.02 states per eV and atom, with root-mean-square velocities of 3.77 and 2.31 × 10⁵ m/s. With one relaxation time, the current's spin polarisation is 93%, in favour of the majority spin."]}, "run_times": {"this_property": ["r²SCAN+rVV10 single point with band energies, 8 runs (8 atoms, 432 k-points, spin-polarised): from 20 s (bands at 259 k-points) to 1.9 min (bands at 950 k-points) on 16 vCPUs (Intel Xeon), summing to 7.3 min.", "BoltzTraP2, band interpolation and Boltzmann transport, 4 runs (8 atoms, 7 bands): from 3 s (99 irreducible k-points) to 21 s (1,899 irreducible k-points) on 4 vCPUs (AMD EPYC), summing to 34 s.", "Together these used 2.0 vCPU-hours."]}}